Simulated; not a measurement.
{"formula": "Na3MoO3F3", "space_group": "R3", "property": "spin–orbit splittings at the band edges", "method": {"name": "r²SCAN with spin–orbit coupling", "program": "dft", "known_error": "In our tests on 11 semiconductors with no atom heavier than tellurium, r²SCAN's split-off energies were typically 5% under the measured ones (in Carrier and Wei, arXiv:cond-mat/0403409), while its gaps are usually too narrow, and its spin splittings have had only one test against measurement (Sakano et al., arXiv:1205.3005)."}, "notes": ["The bands, and so the gap, were made self-consistent with spin–orbit coupling, with no atom moved.", "Coordinates of k are in the reciprocal axes of the conventional cell.", "The remaining notes are on the crystal's structure and ground state.", "In a wide-gap oxide of Ti, V, Nb, Ta, Mo or W, the gap in r²SCAN is typically 0 to 15% below the measured edge of absorption, by our tests."], "structure": {"cell": {"a": 5.591, "c": 14.544}, "sites": [["Na", "3a", 0, 0, 0], ["Na", "3a", 0, 0, 0.2187], ["Na", "3a", 0, 0, 0.502], ["Mo", "3a", 0, 0, 0.7279], ["O", "9b", 0.029, 0.4064, 0.4448], ["F", "9b", 0.0796, 0.6916, 0.291]], "relaxed_in": "r²SCAN", "starting_structure": "a measured one from the Crystallography Open Database"}, "values": {"r²SCAN_gap_without_the_coupling_eV": 4.43, "r²SCAN_gap_with_the_coupling_eV": 4.42, "valence_top_at": "near k = (0.33, 0.33, 0)", "conduction_bottom_at": "zone-boundary point k = (0, 0, 1.5)", "valence_spin_splitting_meV": 6, "conduction_spin_splitting_meV": 0, "conduction_spin_splitting_coefficient_α_eV_Å": "under 0.05"}, "ground_state": {"method": "r²SCAN", "program": "dft", "energy_above_hull_meV_per_atom": 0, "magnetic_order": "none"}, "notes_on_the_results": {"notes": ["Without the coupling, neither edge is a threefold level that lies clear of the other bands, so no split-off energy is given.", "Spins at the valence edge: the band's two branches lie 5.8 meV apart. The edge is a valley away from the k-points at which time reversal makes them meet, so it has no linear coefficient.", "Spins at the conduction edge: the band's two branches lie within 1 meV of each other. Near the zone-boundary point k = (0, 0, 1.5) they have no splitting that is linear in k, or one with a coefficient under 0.05 eV Å."]}, "run_times": {"this_property": ["r²SCAN+SOC single point with band energies (10 atoms, 4×4×4 k-mesh, with a search for the band edges over many further k-points): 15 s on 16 vCPUs (AMD EPYC)."]}}